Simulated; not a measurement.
{"formula": "C30H30N4O8", "space_group": "P-1", "property": "orbital make-up of the electronic states", "method": {"name": "r²SCAN+rVV10, with Löwdin's projections of the states", "program": "our DFT code", "known_error": "In our tests on 61 crystals, our DFT code and VASP agreed within 0.05 eV on a centre and 1 point on a share nine times in ten, but another choice of orbitals often changes a share by 10 to 60% of itself, and typically moves a centre by 0.1 eV, or by 0.3 for an early metal's d and 0.7 for a metal's p."}, "notes": ["Our DFT code projects the states on free atoms' orbitals, made orthogonal by Löwdin's method, and our own script averages over energy, so counts and shares are approximate.", "A shell's centre is the mean energy of the middle 80% of its filled states, over all its element's atoms, and its marks are the means around their 10% and 90% points. Its count includes its share of the bonds, so a formally empty shell has one too.", "Energies are from the valence-band top, and states are counted down to −12 eV. A shell may have gaps between its marks, so its centre is a mean and needn't be a level. Weight in a distant band can pull a mark far out, and the centre too.", "The shares of the highest filled and the lowest empty state are means over any states that are degenerate with them. Those within 0.3 eV can differ, since a flatter band nearby can outweigh that state.", "The rest of the states lies in shells that aren't named, such as most elements' outer s, or in no orbital, as between the atoms."], "caution": "Some of these results are doubtful; see the notes after them.", "values": {"filled_shells": {"C 2p": {"electrons_per_atom": 2.6, "centre_eV": -5.85, "lower_mark_eV": -9.9, "upper_mark_eV": -2.1}, "H 1s": {"electrons_per_atom": 0.6, "centre_eV": -6.23, "lower_mark_eV": -10.4, "upper_mark_eV": -3.9}, "O 2p": {"electrons_per_atom": 4.7, "centre_eV": -4.85, "lower_mark_eV": -9.4, "upper_mark_eV": -2.0}, "N 2p": {"electrons_per_atom": 3.1, "centre_eV": -5.22, "lower_mark_eV": -9.6, "upper_mark_eV": -1.8}}, "shares_within_0.3_eV_of_the_valence_band_top_percent": {"C 2p": 64, "O 2p": 33, "N 2p": 1, "the rest": 1}, "shares_within_0.3_eV_of_the_conduction_band_bottom_percent": {"C 2p": 68, "N 2p": 17, "O 2p": 9, "H 1s": 2, "the rest": 4}, "shares_of_the_highest_filled_state_percent": {"C 2p": 65, "O 2p": 33, "N 2p": 1, "the rest": 1}, "shares_of_the_lowest_empty_state_percent": {"C 2p": 68, "N 2p": 20, "O 2p": 6, "H 1s": 2, "the rest": 4}}, "structure": {"cell": {"a": 7.29, "b": 9.558, "c": 9.861, "alpha": 87.89, "beta": 88.5, "gamma": 66.7}, "sites": [["C", "2i", 0.0347, 0.1219, 0.441], ["C", "2i", 0.0593, 0.8635, 0.4329], ["C", "2i", 0.0957, 0.9849, 0.3732], ["C", "2i", 0.2014, 0.3117, 0.1147], ["C", "2i", 0.2021, 0.5695, 0.0533], ["C", "2i", 0.2156, 0.8139, 0.9716], ["C", "2i", 0.2456, 0.4154, 0.0181], ["C", "2i", 0.2516, 0.6611, 0.9508], ["C", "2i", 0.2714, 0.8948, 0.8729], ["C", "2i", 0.27, 0.4249, 0.5685], ["C", "2i", 0.3275, 0.3637, 0.8928], ["C", "2i", 0.3399, 0.6, 0.8261], ["C", "2i", 0.3648, 0.8221, 0.7534], ["C", "2i", 0.4374, 0.9032, 0.6469], ["C", "2i", 0.4445, 0.388, 0.6637], ["H", "2i", 0.0614, 0.2167, 0.3945], ["H", "2i", 0.1044, 0.7587, 0.3779], ["H", "2i", 0.1084, 0.4846, 0.226], ["H", "2i", 0.1482, 0.8638, 0.0668], ["H", "2i", 0.1972, 0.0561, 0.2096], ["H", "2i", 0.1709, 0.3698, 0.604], ["H", "2i", 0.1837, 0.5476, 0.5611], ["H", "2i", 0.2468, 1.0128, 0.8873], ["H", "2i", 0.3265, 0.3844, 0.4676], ["H", "2i", 0.3585, 0.2476, 0.8659], ["H", "2i", 0.3955, 0.0224, 0.6706], ["H", "2i", 0.3755, 0.8972, 0.5487], ["H", "2i", 0.4, 0.1515, 0.3623], ["H", "2i", 0.453, 0.5619, 0.3736], ["H", "2i", 0.4722, 0.7343, 0.321], ["O", "2i", 0.1186, 0.3729, 0.2306], ["O", "2i", 0.1256, 0.6222, 0.1665], ["O", "2i", 0.195, 0.9617, 0.2522], ["O", "2i", 0.2363, 0.1783, 0.0912], ["N", "2i", 0.3739, 0.4495, 0.7994], ["N", "2i", 0.3966, 0.6773, 0.7308]], "relaxed_in": "r²SCAN+rVV10", "starting_structure": "a measured one from the Crystallography Open Database"}, "ground_state": {"method": "r²SCAN+rVV10", "program": "our DFT code", "energy_above_hull_meV_per_atom": 166, "magnetic_order": "none"}, "notes_on_the_results": {"notes": ["What a shell has below the lowest energy that is counted, as in the 2s bands of N, O and F, is left out, so its count can be short. That limit may run through a band here, so the marks and centres of H 1s may depend on it.", "The remaining notes are on the crystal's structure and ground state.", "Its volume ends 8% smaller than in the measured structure from which it began. The calculation leaves out thermal and zero-point expansion.", "In our tests on crystals of molecules, so narrow a gap in r²SCAN+rVV10 was typically 25 to 40% narrower than HSE06's, which may itself be too narrow."]}, "run_times": {"this_property": ["Our DFT code, r²SCAN+rVV10 single point with density of states (72 atoms, 36 k-points, 336-point k-mesh for the density of states): 5.6 min on 16 vCPUs (Intel Xeon)."]}}